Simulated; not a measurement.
{"film": "Ir", "face": "Ir(111)", "precursor": "Ir(CH2CHCH2)(CO)3", "co_reactants": ["NH3", "H2"], "about": "A calculated cycle of thermal atomic layer deposition (ALD), in growth on one face of the film itself, so it says nothing of nucleation on another material. Its values are calculated, and use a measurement only where they say so. The precursor and the process may never have been tried, and volatility wasn't calculated. * marks an adsorbed species, (g) a gas and (s) a solid. Formulas show which atoms are joined, and no multiple bonds.", "caveat": "In rev-vdW-DF2's tests of this slab with Cl, CO and an adatom, a finer k-mesh than the energies' moved an energy of adsorption by up to 0.02 eV (1.0%), a wider cell (where the site was the same) by 0.05 eV (2.3%), and more held layers by 0.06 eV (2.9%), where the percentages are of those energies' mean size.", "series": ["Thermal ALD on Ir(111) with NH3 and then H2, in which the metal's precursor changes", "Thermal ALD on Ir(111) from Ir(CH2CHCH2)(CO)3, in which the co-reactant changes", "Thermal ALD from Ir(CH2CHCH2)(CO)3 and NH3 and then H2, in which the film or its face changes"], "method": {"slab": "The slab was cut from the crystal at rev-vdW-DF2's lattice (a = 3.859 Å), and is 11.1 Å thick, with its lowest 67% of atoms held.", "dft": "Plane-wave PAW DFT in our DFT code. Each adsorbed fragment and each step was calculated alone on a slab about 11 to 14 Å wide. Learned potentials proposed poses and paths, and rev-vdW-DF2 gave the structures and the adsorbates' harmonic vibrations. r²SCAN+rVV10, optB88-vdW and RPBE are single points on those. optB88-vdW is close kin to rev-vdW-DF2, so their agreement shows little. RPBE has no dispersion, and can leave a molecule unbound on those structures, which acts as a false barrier to its landing, so its kinetics means little for bulky precursors.", "network": "The steps were listed by rule: the loss of each ligand, the scissions of small fragments, chosen transfers of H and of ligands, and the ways to volatile products. A step outside that list may be faster. A metal complex or silane that any of our cycles doses is taken only in the pose in which it lands, even where a step makes it on the face. Some have a form that is lower by 0.2 to about 2 eV, so such a step can be far too slow. A larger ligand breaks down only by the one or two routes that a rough search with the learned potential PET-MAD found easiest, and takes H in one order. That choice matters: for one Ru precursor, adding other cycles' carbon fragments cut the growth 7 to 600 times, and the precursor's own deposition thousands of times.", "rates": "Harmonic transition-state theory, on the adsorbates' own modes less a saddle's lowest, with those under 50 cm⁻¹ raised to that, and ideal gases with their full entropy. There's no tunnelling, and equivalent paths count once. Diffusion and a molecule's landing in its adsorbed state are assumed to have no barrier. An atom joins or leaves a solid, with no barrier, as a bare adatom. On a flat face a lone one usually lies well above the solid, so the last ligand may leave more easily at a real step or island. A metal atom can also do so with one of the face's O, as at a kink, and in a further run with one halogen. Either can give etching, which may or may not be real. Where DFT's layers of a compound film's own elements, or of Al or Zn, gather into islands, atoms also pass straight between those and the solids, which can speed etching as well as growth, though a step's values are a lone adatom's. Other atoms first have to leave theirs.", "simulation": "Our own mean-field rate equations, with 15 sites a nm² and nothing fitted to measurements, ran from the clean face for up to 100 cycles. Residues can go on building up for thousands, so even a growth that isn't marked as still changing may later fall, or stop. By-products never return, one with a metal, Si or B but no C or H leaves no faster than its vapour pressure in that functional allows (where it isn't also a reactant, and the calculated solids and 100 Pa of O2 can make it up; RPBE's is often many powers of ten above the others', and can give false etching), and the face keeps its structure. In a cycle, residues stay on top and block the face, and a solid that their chemical potentials favour is only noted. The precursor was also run by itself, on the steps that all its cycles on this face share, and once more with its metal's carbides, nitrides, oxides and phosphides free to grow and one atomic layer of the film within reach. Any carbon of its own can also become graphite, with no barrier, in a third such run, and in no other. In those three its own O, and its N except on a nitride, are crowded as its other fragments are. No other solid has a surface of its own, so the model can miss the growth of an oxide that ends a real window. The cycles ended sooner only where they repeated exactly, or were very slow to integrate. Any others are marked as still changing if their deposit varied by over 5% plus 0.005 atoms a nm² in the last 30, unless they swing. A swing's mean can depend on the time steps. Bare foreign adatoms that are under 1e-20 a site name no solid, unless the face also holds islands of them, or bare carbon chains.", "crowding": "A fragment's binding weakens as in DFT's layers of it, or of one with the same two or more atoms other than H, and steeply beyond the densest, which a small cell can make too sharp for a large ligand. Any other, and NH3, is raised by the layer's spreading pressure times its van der Waals footprint, and if it's volatile by at most its binding. Any attraction in DFT's layers is left out, unless single atoms gather into islands. A gas with a calculated vapour pressure counts as volatile above 1e-4 Pa, a sharp switch that can itself start or stop the growth. Only this cycle's own layers lend their curves, so another cycle on this face may crowd the same fragment differently. A molecule that may lie on top of the layer takes almost no room, so one that evaporates slowly can pile up past a layer. A metal complex's saddle is raised as its reactants are, and any other by the mean of its two sides. There are no hydrogen bonds between unlike species, so NH3 and H2O are hindered too much. In 5678 of our rev-vdW-DF2 calculations of a fragment or a saddle in a layer of another, made after this rule was chosen, the mean rise was 0.52 eV, and 0.80 eV by this rule, whose mean error was 0.50 eV (77% of the rises' mean size). 40% of those layers were of O, CO, Cl or F, and 75% on pure metals. A full layer can jam, since a step's products need their whole size in it, which can give a false lack of growth. Growth can be very sensitive to those sizes: making one residue 7% smaller cut one cycle's a hundredfold, and giving fragments that differ only in H their own sizes, in place of one, moved some onsets by over 200 K, in several functionals alike. The model also assumes that H crowds only H, that bare metal atoms crowd only each other, that a co-reactant's own O, N, halogen, Si, B, Al or Zn species crowd only each other (but for O beside a halide or oxide precursor), and that all the rest crowd each other. In DFT's layers those groups do crowd each other. The assumption stands in for a real layer's defects and for reactions on top of it, so the groups' amounts can add up to more than a real face holds. One further run has a single group. Where a layer was calculated in two cells, and its lone fragment binds more strongly in the wider one than in the narrower, that gain is left out, as is any smaller repulsion."}, "checks_against_measurements": ["This model missed our pass mark against published processes (70% of each outcome right, and temperatures within 50 K, better than guessing their median and 75% in order). So did an earlier version, whose cases guided its changes. It ran at its own doses, on flat faces, and is fitted to no case, but wasn't built blind to any. Growth counted, self-limited or not, at any temperature that the paper tried, unless one foreign solid stayed favoured. The figures are rev-vdW-DF2's. Its new cases are too few for a pass. Of 6 processes that grew the metal, it grew it in 3, but all of those are just old cases with one more dose. In 6 that grew an oxide or a nitride, it grew no metal, but nothing else either. For 7 precursors, its temperatures of decomposition were a mean 219 K from the published ones (42% of the absolute temperature; +162 K with its sign), or 120 K (23%; +40 K) if their carbon can become graphite, against 85 K for guessing their median. Many of the published ones are only upper bounds, and one is disputed. On the old cases, which are no test of the changes, it grew the metal in 19 of the 24 that did (RPBE in 4, and rev-vdW-DF2 in 2 if every adsorbate crowds every other), and wrongly in 3 of the 11 that didn't. It was off by 78 K (16%; +58 K) in 18 lowest reported temperatures of growth, against 47 K for guessing, and by 267 K (50%; +255 K) in 8 of decomposition, or 126 K (24%; +37 K) with graphite, against 86 K. Temperatures outside 50 to 650 °C count as those ends, and without graphite 9 of the 15 precursors didn't decompose below 650 °C. Most of the processes that grew the metal burn the ligands of Ru, Rh or Ir, and none confirms the model's growth from a chloride, or of a silicide or an aluminide.", "Against the tabulated enthalpies of 26 whole reactions of 12 precursors (halides, carbonyls and RuO₄), for each molecule of precursor, the mean absolute error was 1.57 eV (47% of the mean size) in rev-vdW-DF2, 1.59 (47%) in r²SCAN+rVV10, 1.94 (57%) in optB88-vdW and 1.76 (52%) in RPBE. Every one was too far uphill in every method, so the methods' spread doesn't show this error. VASP repeated three of them in all but RPBE, and was a further 0.05 to 0.36 eV uphill (2% to 13% of the error). In rev-vdW-DF2, 93 differences between them of over 0.3 eV (5.1 on average) were 15% off, and 95% had the right sign. So rev-vdW-DF2 missed our pass mark (0.5 eV and 15%). For 3 that burn two precursors' ligands, the mean absolute error was 5.53 eV (8.9% of the mean size) in rev-vdW-DF2, 4.46 (7.1%) in r²SCAN+rVV10, 5.67 (9.1%) in optB88-vdW and 4.88 (7.8%) in RPBE. So rev-vdW-DF2 missed our pass mark (the same).", "Against 15 barriers of small molecules on Ru, Rh, Ir and NiAl, derived from measurements (three are those of functionals that match molecular beams, one of them RPBE), the mean absolute error was 0.41 eV (46% of the mean size) in rev-vdW-DF2, 0.50 (55%) in r²SCAN+rVV10, 0.35 (39%) in optB88-vdW and 0.16 (18%) in RPBE. On average rev-vdW-DF2 put the 7 from the gas 0.56 eV (77%) too low, the 5 splittings on the surface 0.29 eV (31%) too low and the 3 recombinations 0.28 eV (22%) too high. In rev-vdW-DF2, 29 differences between them of over 0.2 eV (0.87 on average) were 58% off, and 86% had the right sign. So rev-vdW-DF2 missed our pass mark (0.2 eV and 25%, with differences under 50% off and 85% right in sign). RPBE met it. Trends between faces are barely tested. No measured case had a halogen, a precursor or a large ligand, or was on Mo or a silicide.", "Against 9 binding energies of H, O and small molecules on Ru, Rh and Ir, derived from measurements, the mean absolute error was 0.33 eV (29% of the mean size) in rev-vdW-DF2, 0.49 (43%) in r²SCAN+rVV10, 0.33 (29%) in optB88-vdW and 0.29 (25%) in RPBE. In rev-vdW-DF2, all of them were too strong. RPBE's error is mostly that of NH₃ and two alkanes, which it binds too weakly or not at all. So rev-vdW-DF2 missed our pass mark (0.2 eV and 25%, with differences under 50% off and 85% right in sign). Trends between faces are barely tested. No measured case had a halogen, a precursor or a large ligand, or was on Mo or a compound."], "this_network": {"fragments": 65, "steps": {"with a saddle": 105, "with an estimated top": 1}, "layers": 17}, "how_steps_are_given": "All are for the bare face, and count from reactants that lie apart, so crowding changes them. A rate is the constant times each reactant's coverage, and a landing's is for one site at its dose's pressure. The lists of fastest steps rank only scissions, chosen transfers and desorption, and not additions or most other reverse steps, which may be faster.", "cycle": {"simulation": "rev-vdW-DF2's at 225 °C", "outcome": "self-limited growth, with solid C favoured", "its last cycle's balance for each Ir atom, to two figures, without traces but with side reactions, which an endless supply of gas can make huge": "Ir(CH2CHCH2)(CO)3(g) + 0.87 H2(g) → Ir(s) + 0.34 CH2CCH2(g) + 0.095 C2H4(g) + 0.36 C2H2(g) + 3 CO(g) + 1.1 CH4(g)", "doubt": "On a real face they may stay, or react in another way.", "route": "One closed route along that cycle's net flows, for one unit of Ir. Others run beside it, so its net reaction needn't be the balance. On balance this route takes up no NH3.", "net": {"reaction": "Ir(CH2CHCH2)(CO)3(g) + 7/2 H2(g) → Ir(s) + 3 CO(g) + 3 CH4(g)", "electronic energy, and free energy at 200, 300 and 400 °C with each gas at 1 bar, in eV": {"rev-vdW-DF2": [-1.45, -2.26, -2.5, -2.72], "r²SCAN+rVV10": [-1.68, -2.49, -2.73, -2.95], "optB88-vdW": [-1.49, -2.3, -2.54, -2.76], "RPBE": [-1.77, -2.58, -2.82, -3.04]}, "by_other_methods": {"about": "Enthalpy at 298 K, partly from measurement. The gases and the solid's free atoms are in each method, in Gaussians, with rev-vdW-DF2's vibrations. The atoms condense by their elements' measured enthalpies of sublimation (CRC Handbook, 2000), and a compound forms from its elements in rev-vdW-DF2. It has no spin–orbit coupling, whose lowering of a heavy atom would put deposition further downhill. No rate or simulation uses it. Against the tabulated enthalpies of 12 reductions of gaseous halides and oxides by H₂, the mean absolute error was 0.46 eV (20% of the mean size) in ωB97M-V, 0.55 (23%) in ωB97M(2) and 0.35 (15%) in CCSD(T). So ωB97M-V missed our pass mark (0.5 eV and 15%). On the 26 reactions by which the slabs' methods were checked, the mean absolute error was 0.72 eV (21% of the mean size) in ωB97M-V, 0.85 (25%) in ωB97M(2) and 0.32 (9.4%) in CCSD(T). On the 3 that burn ligands, the mean absolute error was 1.68 eV (2.7% of the mean size) in ωB97M-V, 1.68 (2.7%) in ωB97M(2) and 0.32 (2.1%) in CCSD(T) (on the 1 that gave a value). No scored case had Rh or Ir.", "enthalpy_at_25_°C_eV": {"CCSD(T)": -1.79, "ωB97M-V": -2.12, "ωB97M(2)": -1.24}}}, "doses": [{"dose": "Ir(CH2CHCH2)(CO)3", "sum": "Ir(CH2CHCH2)(CO)3(g) → Ir(s) + CHCHC* + 3 CO(g) + 3/2 H2(g)", "steps": [{"step": "Ir(CH2CHCH2)(CO)3(g) → Ir(CH2CHCH2)(CO)3*", "rev-vdW-DF2": [-3.91, 0.0, 3.7, 3.6, 3.6], "r²SCAN+rVV10": [-4.57, 0.0, 3.7, 3.6, 3.6], "optB88-vdW": [-3.78, 0.0, 3.7, 3.6, 3.6], "RPBE": [-1.8, 0.0, 3.7, 3.6, 3.6]}, {"step": "Ir(CH2CHCH2)(CO)3* → Ir(CH2CHCH)(CO)3* + H*", "rev-vdW-DF2": [0.03, 0.66, 7.8, 8.8, 9.5], "r²SCAN+rVV10": [-0.03, 0.59, 8.5, 9.4, 10.0], "optB88-vdW": [0.04, 0.77, 6.6, 7.8, 8.6], "RPBE": [0.11, 0.83, 6.0, 7.2, 8.2], "bonds_at_the_saddle": "C–H 1.47 Å", "log10_prefactor": 14.5}, {"step": "Ir(CH2CHCH)(CO)3* → Ir(CO)3* + CH2CHCH*", "rev-vdW-DF2": [-0.57, 0.0, 13.0, 13.1, 13.1], "r²SCAN+rVV10": [-0.59, 0.0, 13.0, 13.1, 13.1], "optB88-vdW": [-0.56, 0.04, 12.9, 12.9, 12.9], "RPBE": [-0.81, 0.0, 13.0, 13.1, 13.1], "bonds_at_the_saddle": "Ir–C 2.36 Å", "log10_prefactor": 13.1}, {"step": "Ir(CO)3* → Ir(CO)2* + CO*", "rev-vdW-DF2": [-0.28, 0.08, 12.1, 12.2, 12.3], "r²SCAN+rVV10": [-0.33, 0.08, 12.0, 12.2, 12.3], "optB88-vdW": [-0.31, 0.05, 12.4, 12.5, 12.6], "RPBE": [-0.39, 0.05, 12.4, 12.5, 12.6], "bonds_at_the_saddle": "Ir–C 2.45 Å", "log10_prefactor": 12.9}, {"step": "Ir(CO)2* → Ir(CO)* + CO*", "rev-vdW-DF2": [-0.04, 0.29, 9.3, 9.8, 10.2], "r²SCAN+rVV10": [-0.11, 0.22, 10.0, 10.4, 10.7], "optB88-vdW": [-0.03, 0.3, 9.2, 9.7, 10.1], "RPBE": [0.04, 0.43, 7.8, 8.6, 9.2], "bonds_at_the_saddle": "Ir–C 2.98 Å", "log10_prefactor": 12.4}, {"step": "CH2CHCH* → CH2CHC* + H*", "rev-vdW-DF2": [-0.2, 0.31, 10.7, 11.1, 11.4], "r²SCAN+rVV10": [-0.25, 0.27, 11.2, 11.5, 11.8], "optB88-vdW": [-0.16, 0.38, 10.0, 10.6, 11.0], "RPBE": [-0.17, 0.35, 10.4, 10.9, 11.2], "bonds_at_the_saddle": "C–H 1.50 Å", "log10_prefactor": 13.9}, {"step": "CH2CHC* → CHCHC* + H*", "rev-vdW-DF2": [0.11, 0.71, 6.8, 7.9, 8.7], "r²SCAN+rVV10": [0.0, 0.63, 7.6, 8.6, 9.3], "optB88-vdW": [0.18, 0.81, 5.6, 7.0, 7.9], "RPBE": [0.2, 0.8, 5.8, 7.1, 8.0], "bonds_at_the_saddle": "C–H 1.46 Å", "log10_prefactor": 14.1}, {"step": "Ir(CO)* → Ir* + CO*", "rev-vdW-DF2": [0.11, 0.48, 7.4, 8.2, 8.8], "r²SCAN+rVV10": [0.08, 0.45, 7.6, 8.4, 9.0], "optB88-vdW": [0.12, 0.52, 6.9, 7.9, 8.5], "RPBE": [0.26, 0.73, 4.7, 6.0, 7.0], "bonds_at_the_saddle": "Ir–C 2.27 Å", "log10_prefactor": 12.4}, {"step": "CO* → CO(g)", "times": "3", "rev-vdW-DF2": [2.18, 2.18, -6.5, -2.7, 0.0], "r²SCAN+rVV10": [2.43, 2.43, -9.2, -4.8, -1.8], "optB88-vdW": [2.13, 2.13, -6.0, -2.3, 0.4], "RPBE": [1.8, 1.8, -2.5, 0.7, 2.9], "log10_prefactor": 16.5}, {"step": "2 H* → H2*", "times": "3/2", "rev-vdW-DF2": [0.96, 1.01, 4.0, 6.0, 7.3], "r²SCAN+rVV10": [1.18, 1.19, 2.2, 4.4, 6.0], "optB88-vdW": [0.88, 0.95, 4.7, 6.5, 7.8], "RPBE": [0.77, 0.93, 4.9, 6.7, 7.9], "bonds_at_the_saddle": "H–H 0.76 Å", "log10_prefactor": 14.9}, {"step": "H2* → H2(g)", "times": "3/2", "rev-vdW-DF2": [0.05, 0.05, 11.1, 11.0, 11.0], "r²SCAN+rVV10": [0.06, 0.06, 11.0, 10.9, 10.9], "optB88-vdW": [0.06, 0.06, 11.0, 10.9, 10.9], "RPBE": [-0.02, 0.0, 11.8, 11.6, 11.5], "log10_prefactor": 11.4}, {"step": "Ir* → Ir(s)", "reaction_energy_eV": {"rev-vdW-DF2": -1.83, "r²SCAN+rVV10": -1.93, "optB88-vdW": -1.73, "RPBE": -1.72}}]}, {"dose": "H2", "sum": "CHCHC* + 5 H2(g) → 3 CH4(g)", "steps": [{"step": "H2(g) → H2*", "times": "5", "rev-vdW-DF2": [-0.05, 0.0, 5.8, 5.7, 5.7], "r²SCAN+rVV10": [-0.06, 0.0, 5.8, 5.7, 5.7], "optB88-vdW": [-0.06, 0.0, 5.8, 5.7, 5.7], "RPBE": [0.02, 0.02, 5.8, 5.7, 5.7]}, {"step": "H2* → 2 H*", "times": "5", "rev-vdW-DF2": [-0.96, 0.06, 10.7, 10.8, 10.9], "r²SCAN+rVV10": [-1.18, 0.0, 11.3, 11.3, 11.3], "optB88-vdW": [-0.88, 0.07, 10.6, 10.7, 10.8], "RPBE": [-0.77, 0.16, 9.6, 9.9, 10.1], "bonds_at_the_saddle": "H–H 0.76 Å", "log10_prefactor": 11.3}, {"step": "CHCHC* + H* → CH2CHC*", "rev-vdW-DF2": [-0.11, 0.59, 6.6, 7.7, 8.4], "r²SCAN+rVV10": [0.0, 0.63, 6.2, 7.4, 8.2], "optB88-vdW": [-0.18, 0.63, 6.2, 7.3, 8.2], "RPBE": [-0.2, 0.6, 6.5, 7.6, 8.4], "bonds_at_the_saddle": "C–H 1.46 Å", "log10_prefactor": 12.9}, {"step": "CH2CHC* + H* → CH2CHCH*", "rev-vdW-DF2": [0.2, 0.51, 7.6, 8.5, 9.2], "r²SCAN+rVV10": [0.25, 0.52, 7.5, 8.5, 9.1], "optB88-vdW": [0.16, 0.54, 7.3, 8.3, 9.0], "RPBE": [0.17, 0.51, 7.6, 8.5, 9.2], "bonds_at_the_saddle": "C–H 1.50 Å", "log10_prefactor": 13.0}, {"step": "CH2CHCH* + H* → CH2CHCH2*", "rev-vdW-DF2": [0.1, 0.58, 6.6, 7.7, 8.5], "r²SCAN+rVV10": [0.18, 0.61, 6.3, 7.4, 8.2], "optB88-vdW": [0.02, 0.6, 6.3, 7.5, 8.3], "RPBE": [0.01, 0.58, 6.6, 7.7, 8.4], "bonds_at_the_saddle": "C–H 1.47 Å", "log10_prefactor": 12.8}, {"step": "CH2CHCH2* → CH2CCH2* + H*", "rev-vdW-DF2": [-0.05, 0.4, 9.6, 10.1, 10.5], "r²SCAN+rVV10": [-0.11, 0.35, 10.1, 10.6, 10.9], "optB88-vdW": [0.02, 0.51, 8.5, 9.2, 9.7], "RPBE": [0.02, 0.49, 8.7, 9.4, 9.8], "bonds_at_the_saddle": "C–H 1.49 Å", "log10_prefactor": 13.6}, {"step": "CH2CCH2* → CH2CCH* + H*", "rev-vdW-DF2": [-0.16, 0.41, 9.6, 10.2, 10.6], "r²SCAN+rVV10": [-0.2, 0.37, 10.0, 10.5, 10.8], "optB88-vdW": [-0.1, 0.5, 8.6, 9.3, 9.8], "RPBE": [-0.1, 0.47, 8.9, 9.6, 10.1], "bonds_at_the_saddle": "C–H 1.45 Å", "log10_prefactor": 13.7}, {"step": "CH2CCH* → CH2C* + CH*", "rev-vdW-DF2": [-0.63, 0.81, 4.8, 6.3, 7.3], "r²SCAN+rVV10": [-0.77, 0.75, 5.4, 6.8, 7.7], "optB88-vdW": [-0.58, 0.85, 4.3, 5.9, 7.0], "RPBE": [-0.63, 0.81, 4.8, 6.3, 7.3], "bonds_at_the_saddle": "C–C 2.22 Å", "log10_prefactor": 13.4}, {"step": "CH2C* + H* → CH2CH*", "rev-vdW-DF2": [0.45, 0.62, 6.2, 7.3, 8.1], "r²SCAN+rVV10": [0.6, 0.64, 5.5, 6.8, 7.7], "optB88-vdW": [0.39, 0.65, 6.0, 7.1, 8.0], "RPBE": [0.42, 0.62, 6.3, 7.4, 8.2], "bonds_at_the_saddle": "C–H 1.39 Å", "log10_prefactor": 12.8}, {"step": "CH2CH* → C2H2* + H*", "rev-vdW-DF2": [-0.35, 0.32, 10.6, 11.1, 11.4], "r²SCAN+rVV10": [-0.48, 0.21, 11.8, 12.0, 12.2], "optB88-vdW": [-0.29, 0.42, 9.5, 10.2, 10.6], "RPBE": [-0.29, 0.38, 10.0, 10.5, 10.9], "bonds_at_the_saddle": "C–H 1.37 Å", "log10_prefactor": 13.8}, {"step": "C2H2* → 2 CH*", "rev-vdW-DF2": [-0.63, 0.63, 6.7, 7.7, 8.5], "r²SCAN+rVV10": [-0.71, 0.61, 6.9, 7.9, 8.7], "optB88-vdW": [-0.56, 0.67, 6.2, 7.4, 8.2], "RPBE": [-0.58, 0.66, 6.4, 7.5, 8.3], "bonds_at_the_saddle": "C–C 2.33 Å", "log10_prefactor": 13.3}, {"step": "CH* + H* → CH2*", "times": "3", "rev-vdW-DF2": [0.74, 0.82, 3.5, 5.1, 6.3], "r²SCAN+rVV10": [0.85, 0.91, 2.5, 4.3, 5.6], "optB88-vdW": [0.67, 0.78, 3.9, 5.5, 6.5], "RPBE": [0.67, 0.77, 4.0, 5.5, 6.6], "bonds_at_the_saddle": "C–H 1.13 Å", "log10_prefactor": 12.3}, {"step": "CH2* + H* → CH3*", "times": "3", "rev-vdW-DF2": [0.09, 0.4, 8.4, 9.2, 9.7], "r²SCAN+rVV10": [0.17, 0.41, 8.4, 9.1, 9.7], "optB88-vdW": [0.0, 0.43, 8.1, 8.9, 9.5], "RPBE": [-0.06, 0.39, 8.6, 9.3, 9.8], "bonds_at_the_saddle": "C–H 1.51 Å", "log10_prefactor": 12.7}, {"step": "CH3* + H* → CH4*", "times": "3", "rev-vdW-DF2": [0.13, 0.71, 5.5, 6.8, 7.7], "r²SCAN+rVV10": [0.25, 0.75, 5.1, 6.5, 7.4], "optB88-vdW": [0.08, 0.77, 4.9, 6.3, 7.3], "RPBE": [-0.22, 0.69, 5.7, 7.0, 7.9], "bonds_at_the_saddle": "C–H 1.51 Å", "log10_prefactor": 13.0}, {"step": "CH4* → CH4(g)", "times": "3", "rev-vdW-DF2": [0.14, 0.14, 11.4, 11.5, 11.5], "r²SCAN+rVV10": [0.19, 0.19, 10.9, 11.0, 11.1], "optB88-vdW": [0.18, 0.18, 11.0, 11.1, 11.2], "RPBE": [-0.09, 0.0, 13.0, 13.1, 13.1], "log10_prefactor": 12.7}]}]}, "competing_reactions": {"fastest_steps_of_each_reactant_and_ligand": {"Ir(CH2CHCH2)(CO)3*": [{"step": "Ir(CH2CHCH2)(CO)3* → Ir(CH2CHCH2)(CO)2* + CO*", "rev-vdW-DF2": [-0.74, 0.07, 12.3, 12.5, 12.6], "r²SCAN+rVV10": [-0.82, 0.09, 12.2, 12.3, 12.4], "optB88-vdW": [-0.81, 0.05, 12.5, 12.6, 12.7], "RPBE": [-1.06, 0.0, 13.0, 13.1, 13.1], "bonds_at_the_saddle": "Ir–O 2.81 Å", "log10_prefactor": 13.1}, {"step": "Ir(CH2CHCH2)(CO)3* → Ir(CH2CCH2)(CO)3* + H*", "rev-vdW-DF2": [-0.28, 0.44, 10.2, 10.7, 11.2], "r²SCAN+rVV10": [-0.32, 0.4, 10.6, 11.1, 11.5], "optB88-vdW": [-0.25, 0.51, 9.4, 10.1, 10.6], "RPBE": [-0.18, 0.52, 9.3, 10.0, 10.6], "bonds_at_the_saddle": "C–H 1.44 Å", "log10_prefactor": 14.6}, {"step": "Ir(CH2CHCH2)(CO)3* → Ir(CH2CHCH)(CO)3* + H*", "values": "as above"}, {"step": "Ir(CH2CHCH2)(CO)3* → Ir(CH2CHCH2)(CO)3(g)", "rev-vdW-DF2": [3.91, 3.91, -20.9, -13.8, -8.8], "r²SCAN+rVV10": [4.57, 4.57, -27.9, -19.6, -13.7], "optB88-vdW": [3.78, 3.78, -19.6, -12.7, -7.8], "RPBE": [1.8, 1.8, 1.6, 4.8, 7.0], "log10_prefactor": 20.6}], "NH3*": [{"step": "NH3* → NH3(g)", "rev-vdW-DF2": [1.3, 1.3, 2.8, 4.9, 6.5], "r²SCAN+rVV10": [1.48, 1.48, 0.9, 3.4, 5.2], "optB88-vdW": [1.28, 1.28, 3.1, 5.2, 6.7], "RPBE": [0.74, 0.74, 8.8, 9.9, 10.7], "log10_prefactor": 16.4}, {"step": "NH3* + O* → NH2* + OH*", "rev-vdW-DF2": [0.56, 1.03, 2.9, 4.5, 5.7], "r²SCAN+rVV10": [0.54, 1.13, 1.8, 3.6, 4.9], "optB88-vdW": [0.59, 1.02, 3.0, 4.6, 5.8], "RPBE": [0.64, 0.96, 3.6, 5.1, 6.2], "bonds_at_the_saddle": "N–H 1.41 Å, H–O 1.12 Å", "log10_prefactor": 13.6}, {"step": "NH3* + NH* → 2 NH2*", "rev-vdW-DF2": [0.52, 1.02, 2.5, 4.2, 5.4], "r²SCAN+rVV10": [0.5, 1.08, 2.0, 3.7, 5.0], "optB88-vdW": [0.53, 1.02, 2.5, 4.2, 5.4], "RPBE": [0.59, 1.04, 2.4, 4.1, 5.3], "bonds_at_the_saddle": "N–H 1.23 Å, H–N 1.35 Å", "log10_prefactor": 13.2}, {"step": "NH3* → NH2* + H*", "rev-vdW-DF2": [0.3, 1.32, 0.7, 2.7, 4.2], "r²SCAN+rVV10": [0.25, 1.41, -0.3, 2.0, 3.6], "optB88-vdW": [0.33, 1.33, 0.5, 2.6, 4.1], "RPBE": [0.44, 1.38, 0.0, 2.2, 3.8], "bonds_at_the_saddle": "N–H 1.66 Å", "log10_prefactor": 14.3}], "H2*": [{"step": "H2* → H2(g)", "values": "as above"}, {"step": "H2* → 2 H*", "values": "as above"}], "CH2CHCH2*": [{"step": "CH2CHCH2* → CH2CCH2* + H*", "values": "as above"}, {"step": "CH2CHCH2* → CH2CHCH* + H*", "rev-vdW-DF2": [-0.1, 0.47, 8.6, 9.2, 9.7], "r²SCAN+rVV10": [-0.18, 0.43, 9.0, 9.6, 10.0], "optB88-vdW": [-0.02, 0.59, 7.3, 8.2, 8.8], "RPBE": [-0.01, 0.57, 7.5, 8.3, 8.9], "bonds_at_the_saddle": "C–H 1.47 Å", "log10_prefactor": 13.3}], "CO*": [{"step": "CO* → CO(g)", "values": "as above"}, {"step": "CO* → C* + O*", "rev-vdW-DF2": [1.25, 3.12, -20.5, -14.8, -10.8], "r²SCAN+rVV10": [1.18, 3.24, -21.8, -15.9, -11.8], "optB88-vdW": [1.36, 3.23, -21.7, -15.8, -11.7], "RPBE": [1.66, 3.49, -24.5, -18.1, -13.6], "bonds_at_the_saddle": "C–O 1.82 Å", "log10_prefactor": 12.6}]}, "the_precursor_alone": {"about": "One dose and purge of the precursor on the clean face at 400 °C, in rev-vdW-DF2's simulation.", "gases_given_off_less_taken_up_per_nm2": {"CO(g)": 3800, "C2H2(g)": 1600, "Ir(CH2CHCH2)(CO)3(g)": -1300, "H2(g)": 1200, "CH2CCH2(g)": 240, "C2H4(g)": 0.15}, "left_on_each_nm2": {"CHCHC*": 2.7, "C*": 0.86, "C2*": 0.42, "CHC*": 0.088}, "one_of_its_routes": "Ir(CH2CHCH2)(CO)3(g) → Ir(s) + 3/2 C2H2(g) + 3 CO(g) + H2(g)", "steps": [{"step": "Ir(CH2CHCH2)(CO)3(g) → Ir(CH2CHCH2)(CO)3*", "values": "as above"}, {"step": "Ir(CH2CHCH2)(CO)3* → Ir(CH2CHCH2)(CO)2* + CO*, with no saddle by assumption", "note": "Many starts of Ir(CH2CHCH2)(CO)3* fell apart as they relaxed on the learned potential PET-MAD, so the simulation lets it split and rejoin with no saddle, beside any path that has one. DFT didn't test that.", "reaction_energy_eV": {"rev-vdW-DF2": -0.74, "r²SCAN+rVV10": -0.82, "optB88-vdW": -0.81, "RPBE": -1.06}}, {"step": "Ir(CH2CHCH2)(CO)2* → Ir(CH2CHCH2)(CO)* + CO*", "rev-vdW-DF2": [-0.3, 0.28, 10.2, 10.7, 11.1], "r²SCAN+rVV10": [-0.33, 0.27, 10.3, 10.8, 11.1], "optB88-vdW": [-0.31, 0.24, 10.5, 11.0, 11.3], "RPBE": [-0.46, 0.19, 11.1, 11.5, 11.7], "bonds_at_the_saddle": "Ir–C 3.12 Å", "log10_prefactor": 13.2}, {"step": "Ir(CH2CHCH2)(CO)* → Ir(CH2CHCH2)* + CO*", "rev-vdW-DF2": [-0.16, 0.22, 10.5, 10.9, 11.2], "r²SCAN+rVV10": [-0.19, 0.19, 10.8, 11.2, 11.4], "optB88-vdW": [-0.18, 0.19, 10.7, 11.1, 11.3], "RPBE": [-0.32, 0.18, 10.9, 11.2, 11.4], "bonds_at_the_saddle": "Ir–C 2.68 Å", "log10_prefactor": 12.8}, {"step": "Ir(CH2CHCH2)* → Ir(CH2CHCH)* + H*", "rev-vdW-DF2": [0.27, 0.88, 4.0, 5.5, 6.5], "r²SCAN+rVV10": [0.2, 0.84, 4.5, 5.8, 6.8], "optB88-vdW": [0.33, 0.98, 3.0, 4.6, 5.7], "RPBE": [0.59, 1.18, 0.8, 2.8, 4.2], "bonds_at_the_saddle": "C–H 1.45 Å", "log10_prefactor": 13.2}, {"step": "Ir(CH2CHCH)* → Ir* + CH2CHCH*", "rev-vdW-DF2": [0.17, 0.84, 3.4, 4.9, 6.0], "r²SCAN+rVV10": [0.16, 0.88, 3.0, 4.6, 5.7], "optB88-vdW": [0.22, 0.88, 3.0, 4.6, 5.7], "RPBE": [0.46, 1.17, 0.0, 2.1, 3.6], "bonds_at_the_saddle": "Ir–C 2.78 Å", "log10_prefactor": 12.3}, {"step": "CH2CHCH* → CH2CHC* + H*", "values": "as above"}, {"step": "CH2CHC* → CHCHC* + H*", "values": "as above"}, {"step": "CHCHC* → CHC* + CH*", "rev-vdW-DF2": [0.0, 1.27, 0.6, 2.9, 4.5], "r²SCAN+rVV10": [-0.08, 1.32, 0.2, 2.5, 4.1], "optB88-vdW": [0.05, 1.3, 0.4, 2.7, 4.3], "RPBE": [0.01, 1.29, 0.5, 2.8, 4.4], "bonds_at_the_saddle": "C–C 2.00 Å", "log10_prefactor": 14.1}, {"step": "CHC* + H* → C2H2*", "rev-vdW-DF2": [-0.56, 0.78, 5.0, 6.4, 7.4], "r²SCAN+rVV10": [-0.46, 0.82, 4.5, 6.0, 7.1], "optB88-vdW": [-0.61, 0.83, 4.4, 5.9, 7.0], "RPBE": [-0.61, 0.81, 4.7, 6.1, 7.1], "bonds_at_the_saddle": "C–H 1.48 Å", "log10_prefactor": 13.2}, {"step": "CO* → CO(g)", "times": "3", "values": "as above"}, {"step": "2 CH* → C2H2*", "times": "1/2", "rev-vdW-DF2": [0.63, 1.26, -0.6, 1.8, 3.5], "r²SCAN+rVV10": [0.71, 1.31, -1.2, 1.3, 3.0], "optB88-vdW": [0.56, 1.23, -0.3, 2.0, 3.6], "RPBE": [0.58, 1.23, -0.3, 2.0, 3.6], "bonds_at_the_saddle": "C–C 2.33 Å", "log10_prefactor": 12.9}, {"step": "C2H2* → C2H2(g)", "times": "3/2", "rev-vdW-DF2": [3.06, 3.06, -14.7, -9.2, -5.3], "r²SCAN+rVV10": [3.38, 3.38, -18.1, -12.0, -7.7], "optB88-vdW": [2.89, 2.89, -13.0, -7.7, -4.0], "RPBE": [2.31, 2.31, -6.8, -2.6, 0.3], "log10_prefactor": 17.7}, {"step": "2 H* → H2*", "values": "as above"}, {"step": "H2* → H2(g)", "values": "as above"}, {"step": "Ir* → Ir(s)", "values": "as above"}]}, "by_thermodynamics": {"Ir(CH2CHCH2)(CO)3": {"reaction": "Ir(CH2CHCH2)(CO)3(g) → Ir(s) + 13/4 C(s) + 3/2 CO2(g) + 5/4 CH4(g)", "electronic energy, and free energy at 200, 300 and 400 °C with each gas at 1 bar, in eV": {"rev-vdW-DF2": [-3.53, -4.22, -4.36, -4.49], "r²SCAN+rVV10": [-3.64, -4.33, -4.47, -4.6], "optB88-vdW": [-3.45, -4.14, -4.28, -4.41], "RPBE": [-2.73, -3.43, -3.56, -3.69]}}, "NH3": {"reaction": "NH3(g) → 3/2 H2(g) + 1/2 N2(g)", "electronic energy, and free energy at 200, 300 and 400 °C with each gas at 1 bar, in eV": {"rev-vdW-DF2": [0.84, -0.01, -0.12, -0.24], "r²SCAN+rVV10": [0.99, 0.14, 0.03, -0.09], "optB88-vdW": [0.77, -0.08, -0.19, -0.31], "RPBE": [0.8, -0.05, -0.16, -0.28]}}, "H2": "none"}, "decomposition_in_the_gas": {"method": "Single points in Gaussian bases in our DFT code, on PBE0-D3(BJ) structures, for the single steps that a search with the learned potential OrbMol-v2 found likeliest. Saddles have transition-state theory's rates, and bonds that break without one a ceiling, from rejoining at every collision. Surfaces, chains and routes of several steps aren't counted, and can be far faster. Against 5 measured rates of silanes' and aluminium alkyls' eliminations at high pressure, the rates were off by a mean factor of 18.1 in ωB97M-V, 19.8 in PBE0-D3(BJ) and 86.0 in r²SCAN-D4. So ωB97M-V missed our pass mark (tenfold, with differences under 50% off and 85% right in sign). No transition metal's rate was checked, nor the slowing at low pressure. These rates aren't in the simulation.", "Ir(CH2CHCH2)(CO)3": {"fastest_at_400_°C": "Ir(CH2CHCH2)(CO)3 → Ir(CH2CHCH2)(CO)2 + CO", "log10 of a ceiling on the calculated channels' forward rate per second at 200, 300 and 400 °C": {"ωB97M-V": [6.3, 6.6, 6.7], "PBE0-D3(BJ)": [5.6, 6.2, 6.6], "r²SCAN-D4": [5.3, 6.1, 6.5], "ωB97M(2)": [5.9, 6.4, 6.7], "CCSD(T)": [6.3, 6.7, 6.7]}}, "NH3": {"fastest_at_400_°C": "NH3 → NH2 + H", "log10 of a ceiling on the calculated channels' forward rate per second at 200, 300 and 400 °C": {"ωB97M-V": [-38.2, -29.6, -23.6], "PBE0-D3(BJ)": [-36.8, -28.6, -22.7], "r²SCAN-D4": [-36.3, -28.1, -22.3], "ωB97M(2)": [-38.4, -29.8, -23.8], "CCSD(T)": [-37.9, -29.4, -23.5]}}, "H2": {"fastest_at_400_°C": "H2 → 2 H", "log10 of a ceiling on the calculated channels' forward rate per second at 200, 300 and 400 °C": {"ωB97M-V": [-39.8, -31.6, -25.8], "PBE0-D3(BJ)": [-38.0, -30.1, -24.5], "r²SCAN-D4": [-39.4, -31.3, -25.6], "ωB97M(2)": [-39.8, -31.6, -25.8], "CCSD(T)": [-40.2, -31.9, -26.1]}}}}, "simulated_growth": {"about": "Simulated every 25 °C. Growth is the metal's atoms a nm² in the last cycle, and counts from 0.15. It's unlimited, as in chemical vapour deposition, if it's over 30 or if a dose of the precursor by itself still deposits over a quarter as much after 200 to 1,900 s of it, on the shared steps, which lack any traps or routes that this cycle's add. That deposit may then still be changing, by tenfold or more. What one reactant deposits otherwise is named at about that share, and etching is a net loss of the metal. Such rates assume an endless supply of gas. Self-limited growth needn't be saturated, since the cycle may clear the residues that stop a reactant by itself. A window is where growth is self-limited, the metal's share of the deposit is within 9 at.% of the film's, the precursor doesn't go on depositing with its residues, and no foreign solid is named. One is named only if it's favoured at the end of every dose (in unlimited growth, of the precursor's), among the elements and the incomplete set of compounds, nearly all binary, that were calculated. The face also has to hold over one atom a nm² of each of its foreign elements, even if only in whole ligands, so a solid may be favoured within a window too. Of several, the one that gains most for each of its atoms is named, though another may be more stable. The precursor's part of a deposit is its metal, and that co-reactant's is all the rest. A rise from one length to the next is steep if each usual dose's length adds over 0.15 atoms a nm², and over a quarter of the usual growth. Growth doesn't count as self-limited where that part passes 45 atoms a nm² (80 for the precursor on a metal, with a co-reactant of Si or B, or with one of Al or Zn where the precursor alone deposits under 0.15) with or after a steep rise, even if it then levels off. Where the hundredfold dose gave under 45, but over 13.5 and over 22.5 times the usual growth, a dose 1,000 times as long was run too, which counts only if its own rise is steep. All those runs start from the clean face, which a longer dose can poison sooner, so a rise can be missed. The amounts are given up to 400 °C, and not for the further runs. All four functionals put every checked deposition from a halide, a carbonyl or RuO4 too far uphill, by about half of its enthalpy's mean size, so a lack of growth, or etching, may be false even where they agree.", "doubt": "The precursor's carbon has no sink in the model's main runs, so any that stays shuts the face, and limits the growth by assumption. A lack of deposition by the precursor alone, or a window's upper end, is therefore no sign that it's stable. In the other limit, if its carbon can also become graphite with no barrier, which may be too easy, the precursor alone first goes on depositing at 75 °C in rev-vdW-DF2. Only thresholds tell the two apart, so it may still rise in step with the dose.", "rev-vdW-DF2": {"outcomes": {"50 °C": "no growth of Ir", "75 to 175 °C": "unlimited growth, with solid C favoured", "200 to 250 °C": "self-limited growth, with solid C favoured", "275 to 650 °C": "unlimited growth, with solid C favoured"}, "°C": [200, 250, 350, 400], "Ir in a cycle": [1300], "Ir from the precursor alone, with no sink for its carbon": [140, 1300], "Ir from the precursor alone, if its residues can form solids, and its carbon graphite, with no barrier": [1400], "atoms a nm² in a cycle with longer doses of Ir(CH2CHCH2)(CO)3": {"250 °C": {"times as long": [10], "Ir": [11, 60]}}, "C left in broken ligands by its first dose": [11, 10], "at_50_°C_where_the_cycles_give_no_growth": {"most_limiting_step": "Ir(CO)* → Ir* + CO*, in the dose and purge of NH3. Its barrier on the bare face is 0.48 eV. Made ten times faster both ways, it raises the growth a few cycles later from 0.01 to 0.037, the most of 3 tried that pile up no residue. Over the last 20 of 200 more cycles the mean growth is 0.026 with that haste, and 0.011 without. It makes a bare adatom, which real growth may not need."}}, "r²SCAN+rVV10": {"outcomes": {"50 to 75 °C": "no growth of Ir", "100 °C": "self-limited growth", "125 to 250 °C": "unlimited growth, with solid C favoured", "275 to 300 °C": "self-limited growth", "325 to 650 °C": "unlimited growth, with solid C favoured"}, "°C": [200, 250, 350, 400], "Ir in a cycle": [5.4, 110, 220], "Ir from the precursor alone, with no sink for its carbon": [5.4, 2.0, 22, 210], "Ir from the precursor alone, if its residues can form solids, and its carbon graphite, with no barrier": [5.5, 110, 220], "atoms a nm² in a cycle with longer doses of Ir(CH2CHCH2)(CO)3": {"300 °C": {"times as long": [10], "Ir": [22]}}, "at_75_°C_where_the_cycles_give_no_growth": {"left_on_each_nm2": {"NH3*": 8.6, "H*": 7.4, "CO*": 2.0}, "most_limiting_step": "CO* → CO(g), in the dose and purge of Ir(CH2CHCH2)(CO)3. Its barrier on the bare face is 2.43 eV. Made ten times faster both ways, it raises the growth a few cycles later from 0.009 to 0.023, the most of 4 tried that pile up no residue. Over the last 20 of 200 more cycles the mean growth is 0.027 with that haste, and 0.009 without."}}, "optB88-vdW": {"outcomes": {"50 °C": "no growth of Ir", "75 to 100 °C": "unlimited growth, with solid C favoured", "125 to 250 °C": "self-limited growth, with solid C favoured", "275 to 650 °C": "unlimited growth, with solid C favoured"}, "°C": [200, 250, 350, 400], "Ir in a cycle": [1400], "Ir from the precursor alone, with no sink for its carbon": [170, 1400], "Ir from the precursor alone, if its residues can form solids, and its carbon graphite, with no barrier": [1400], "atoms a nm² in a cycle with longer doses of Ir(CH2CHCH2)(CO)3": {"125 °C": {"times as long": [10], "Ir": [1.7]}, "150 °C": {"times as long": [10], "Ir": [3.3]}, "250 °C": {"times as long": [10], "Ir": [77]}}, "C left in broken ligands by its first dose": [11, 9.3], "at_50_°C_where_the_cycles_give_no_growth": {"most_limiting_step": "Ir(CO)* → Ir* + CO*, in the dose and purge of H2. Its barrier on the bare face is 0.52 eV. Made ten times faster both ways, it raises the growth a few cycles later from 0.033 to 0.091, the most of 5 tried that pile up no residue. Over the last 20 of 200 more cycles the mean growth is 0.081 with that haste, and 0.033 without. It makes a bare adatom, which real growth may not need."}}, "RPBE": {"outcomes": {"50 to 125 °C": "no growth of Ir", "150 °C": "no growth of Ir, with solid C favoured", "175 to 200 °C": "self-limited growth, with solid C favoured", "225 to 650 °C": "unlimited growth, with solid C favoured"}, "°C": [200, 250, 350, 400], "Ir in a cycle": [0, 0.044, 6.2, 41, 340, 1900], "Ir from the precursor alone, with no sink for its carbon": [0, 0, 0.46, 5.9, 41, 340, 1900], "Ir from the precursor alone, if its residues can form solids, and its carbon graphite, with no barrier": [0, 0, 0.48, 6.0, 40, 360, 2300], "C left in broken ligands by its first dose": [0, 0.75, 5.5, 4.4, 4.0, 3.9], "at_150_°C_where_the_cycles_give_no_growth": {"left_on_each_nm2": {"Ir(CH2CHCH2)*": 3.9, "N*": 0.13, "CH*": 0.058}, "most_limiting_step": "Ir(CH2CHCH2)* → Ir(CH2CCH2)* + H*, in the dose and purge of NH3. Its barrier on the bare face is 1.42 eV. Made ten times faster both ways, it raises the growth a few cycles later from 0.044 to 0.2, the most of 23 tried that pile up no residue. Over the last 20 of 200 more cycles the mean growth is 0.2 with that haste, and 0.044 without."}}, "rev-vdW-DF2, if every adsorbate crowds every other": {"50 to 75 °C": "no growth of Ir", "100 to 125 °C": "self-limited growth, with solid C favoured", "150 to 175 °C": "growth, with solid C favoured; the deposit rises steeply with a longer dose of Ir(CH2CHCH2)(CO)3, to several layers", "200 to 650 °C": "unlimited growth, with solid C favoured"}}, "one_simulated_cycle": {"about": "Only the largest amounts are given.", "doses": [{"dose": "Ir(CH2CHCH2)(CO)3", "gases_given_off_less_taken_up": {"CO(g)": 19, "C2H2(g)": 2.1}, "left_after_its_purge": {"CHCHC*": 4.2, "CH*": 0.13}}, {"dose": "NH3", "gases_given_off_less_taken_up": {"NH3(g)": -5.5, "C2H2(g)": 0.2, "CH2CCH2(g)": 0.13, "N2(g)": 0.0093}, "left_after_its_purge": {"N*": 5.4, "CHCHC*": 3.7}}, {"dose": "H2", "gases_given_off_less_taken_up": {"H2(g)": -20, "CH4(g)": 6.8, "NH3(g)": 5.4, "C2H4(g)": 0.6, "CH2CCH2(g)": 0.11, "CH3CHCH2(g)": 0.014}, "left_after_its_purge": {"CH*": 2.7, "C*": 0.83}}]}, "simulated_window_up_to_400_°C": {"rev-vdW-DF2": "none", "optB88-vdW": "none", "RPBE": "none", "rev-vdW-DF2, if every adsorbate crowds every other": "none", "self-limited growth, without the window's other conditions": {"rev-vdW-DF2": "200 to 250 °C", "optB88-vdW": "125 to 250 °C", "RPBE": "175 to 200 °C"}}}